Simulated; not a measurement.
{"formula": "LaZrSb3", "space_group": "Pbcm", "property": "Bader charges", "method": {"name": "r²SCAN+rVV10, with Bader's analysis of the density", "program": "our DFT code", "known_error": "In our tests on over 100 crystals, our DFT code's and VASP's mean charges of an element differed by 0.01 e in the median, and by about 0.3 e at most, in perchlorates, where our DFT code's match a calculation with all the electrons."}, "notes": ["Sites are numbered by element in the order of the structure's list, and are given only where an element's atoms differ by 0.05 e or more.", "A Bader charge is not an oxidation state: in a salt it's usually smaller, and in an alloy it also counts how the atoms share the space.", "Our own script averages the atoms' charges, and gives any maximum of the density on a bond between two like atoms of a non-metal or metalloid to those atoms.", "Electrons between the atoms, as in an electride, count as an atom's unless the density has a maximum there.", "The values leave out spin–orbit coupling."], "structure": {"cell": {"a": 13.775, "b": 6.364, "c": 6.437}, "sites": [["La", "4d", 0.1817, 0.0107, 0.25], ["Zr", "4c", 0.5866, 0.25, 0], ["Sb", "4c", 0.9975, 0.25, 0], ["Sb", "4d", 0.2689, 0.5089, 0.25], ["Sb", "4d", 0.4196, 0.1241, 0.25]], "relaxed_in": "r²SCAN+rVV10", "starting_structure": "a calculated one from the Alexandria database"}, "values": {"mean_charges_e": {"La": 1.52, "Zr": 1.33, "Sb": -0.95}, "charges_of_unlike_sites_e": {"Sb1": -0.63, "Sb2": -1.22, "Sb3": -1.01}, "mean_basin_volumes_Å3": {"La": 23.6, "Zr": 16.1, "Sb": 33.8}}, "ground_state": {"method": "r²SCAN+rVV10", "program": "our DFT code", "energy_above_hull_meV_per_atom": 76, "magnetic_order": "none"}, "run_times": {"this_property": ["Our DFT code, r²SCAN+rVV10 single point with Bader charges (20 atoms, 168 k-points): 72 s on 16 vCPUs (Intel Xeon)."]}}